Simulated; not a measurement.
{"material": "amorphous Al₀.₆Nb₀.₄O₁.₉ on 4H-SiC", "family": "amorphous insulators on GaN and silicon carbide", "design": {"channel": "4H-SiC", "host": "Al", "guest": "Nb", "share": 0.4, "nitrogen": 0}, "what": "one cell of amorphous Al₀.₆Nb₀.₄O₁.₉", "formula": "Al23Nb15O72", "method": "Quenched from the melt with the learned potential PET-MAD, which also gave the vibrations, and relaxed with its cell in r²SCAN (our DFT code). The gap with vibrations is from one snapshot, so its difference from the gap at rest is noisy. A gap is at Γ. It passes over one filled level for every 20 anions, and up to as many empty ones that are spread over fewer than ten atoms. The number of empty levels that are passed over is 2 in r²SCAN, 2 in HSE06, and in dielectric-dependent PBE0 2 at rest and 4 in the snapshot. So those four gaps may not all end on the same level. With 2 empty levels passed over in each, and the same filled ones, the gaps would be 3.72, 4.84, 6.14 and 5.68 eV. Our DFT code is version 0.2.0, and VASP is version 6.6.1, in our patched build r10. PET-MAD gives forces in two ways, as the gradient of its energy and by a quicker direct prediction, which needn't agree with it. This cell was quenched with the gradient, and the glasses in the method's own check against measurements with the direct forces. The optical permittivity is from r²SCAN in VASP.", "check_against_measurements": {"summary": "Barriers for holes were compared with 18 photoemission values from three groups, mostly of simple oxides on GaN. A change of insulator within one group's values was 0.63 eV off, against 1.03 eV for predicting no change, but among the metal oxides alone it was hardly better than predicting no change. Barriers for electrons failed the same check (1.6 eV off, no better than no change), and oxynitrides, the interface's own dipole and the other properties are unchecked.", "properties": {"barrier for holes": {"bar": "missed, with an error in a change of 0.63 eV, where 0.5 was allowed and predicting no change gives 1.03", "least_change_taken_as_resolved": "0.65 eV"}}, "failed": {"barrier for electrons": "an error in a change of 1.63 eV, against a bar of 0.50 and 1.60 for predicting no change"}}, "known_limit": "Against 12 measured cases on GaN and SiC, ten of this method's conduction edges were within about 0.8 eV, as often high as low. MgO's was about 3 eV too low, and that of an oxide of Al and Ti 1.5 eV too high. So a change in the barrier for electrons between insulators was no better than predicting none.", "caveats": ["By our own rule, a cell is partly crystallised if its cations' strongest Bragg peak is over half a perfect crystal's. Glassy ones have 0.15 to 0.4 of it, and some lie between.", "The hybrid's gaps of these glasses can miss those of real films by about 2 eV either way. Silica's is 9.9 eV against a measured 8.9 (Afanas'ev and Stesmans, 2000), and MgO's barriers on GaN are 2.3 eV for holes and 0.1 for electrons, against a measured 1.2 and 2.8 (Supardan and colleagues, 2019)."], "quench_ps": 14.1, "partly_crystallised": false, "density_g_cm3": 3.582, "optical_permittivity_zz": 3.286, "gap_ev": {"r2scan": 3.719, "hse06": 4.843, "dielectric_dependent_pbe0": 6.142, "dielectric_dependent_pbe0_with_vibrations": 5.838}, "cations": {"Al": {"anions_around": 4.478, "median_bond_angstrom": 1.801}, "Nb": {"anions_around": 5.333, "median_bond_angstrom": 1.94}}, "largest_force_left_ev_angstrom": 0.053, "structure_from_learned_potential": {"lattice_angstrom": [[11.439, 0.0, 0.0], [0.0, 11.439, 0.0], [0.0, 0.0, 11.439]], "sites_fractional": [["O", 0.55, 0.1097, 0.1494], ["Al", 0.6271, 0.5881, 0.0484], ["O", 0.5896, 0.123, 0.7963], ["O", 0.8897, 0.3382, 0.0107], ["Al", 0.7425, 0.8327, 0.1825], ["O", 0.3065, 0.0427, 0.801], ["Al", 0.357, 0.4417, 0.097], ["O", 0.4586, 0.6599, 0.4667], ["O", 0.3138, 0.4741, 0.4657], ["Nb", 0.0267, 0.8512, 0.2392], ["O", 0.4388, 0.1279, 0.6217], ["Nb", 0.6408, 0.6375, 0.7907], ["O", 0.7779, 0.5639, 0.3965], ["Nb", 0.1279, 0.0149, 0.725], ["O", 0.7987, 0.717, 0.7672], ["O", 0.203, 0.3022, 0.3125], ["O", 0.9939, 0.9835, 0.6436], ["Nb", 0.8867, 0.7018, 0.9185], ["Al", 0.3057, 0.9846, 0.2453], ["O", 0.2031, 0.267, 0.5708], ["O", 0.3006, 0.5264, 0.2172], ["Al", 0.9058, 0.4826, 0.4159], ["Al", 0.9635, 0.231, 0.8764], ["O", 0.4434, 0.2567, 0.4322], ["Nb", 0.4102, 0.1581, 0.7945], ["O", 0.324, 0.294, 0.8099], ["O", 0.92, 0.345, 0.3477], ["O", 0.9968, 0.6199, 0.7839], ["Al", 0.4275, 0.1923, 0.1109], ["Al", 0.8875, 0.0073, 0.5394], ["O", 0.0508, 0.1845, 0.1867], ["O", 0.6502, 0.3392, 0.3243], ["O", 0.3054, 0.1221, 0.1764], ["O", 0.2645, 0.3044, 0.0594], ["O", 0.4804, 0.5314, 0.0539], ["Nb", 0.9046, 0.5967, 0.6576], ["O", 0.6569, 0.2742, 0.6267], ["Nb", 0.2829, 0.3185, 0.4532], ["O", 0.0862, 0.7114, 0.1606], ["Al", 0.7276, 0.1559, 0.7152], ["O", 0.678, 0.2234, 0.9938], ["Al", 0.1946, 0.2323, 0.1784], ["Nb", 0.5993, 0.2702, 0.4574], ["O", 0.7397, 0.6021, 0.9421], ["O", 0.4516, 0.1595, 0.961], ["O", 0.349, 0.0203, 0.3888], ["O", 0.7553, 0.5222, 0.6896], ["Nb", 0.4763, 0.8116, 0.0701], ["Al", 0.3674, 0.5838, 0.3692], ["O", 0.5606, 0.4917, 0.7709], ["O", 0.9464, 0.4695, 0.5658], ["O", 0.6191, 0.7297, 0.1343], ["O", 0.5176, 0.9294, 0.9699], ["Al", 0.6138, 0.5787, 0.4252], ["O", 0.1661, 0.9321, 0.2202], ["O", 0.8202, 0.7943, 0.0459], ["O", 0.7535, 0.0078, 0.8833], ["O", 0.8533, 0.7696, 0.2755], ["O", 0.6611, 0.724, 0.4665], ["O", 0.0845, 0.1465, 0.8012], ["O", 0.4128, 0.8884, 0.1948], ["O", 0.543, 0.9262, 0.5135], ["O", 0.9516, 0.1083, 0.9756], ["Al", 0.641, 0.4249, 0.659], ["O", 0.083, 0.4498, 0.1438], ["O", 0.965, 0.5876, 0.9997], ["Al", 0.3911, 0.6094, 0.9325], ["Nb", 0.3812, 0.998, 0.5423], ["Al", 0.529, 0.7716, 0.5415], ["O", 0.3721, 0.8333, 0.6062], ["O", 0.1576, 0.6763, 0.5928], ["O", 0.3467, 0.7323, 0.0207], ["O", 0.9624, 0.8588, 0.9009], ["O", 0.9327, 0.9641, 0.1648], ["O", 0.0521, 0.8291, 0.3965], ["Al", 0.001, 0.4404, 0.0118], ["Nb", 0.929, 0.1967, 0.2897], ["Al", 0.6735, 0.073, 0.2296], ["Nb", 0.2577, 0.7475, 0.6951], ["O", 0.5948, 0.4485, 0.5152], ["O", 0.4538, 0.3349, 0.1658], ["O", 0.7851, 0.1954, 0.2], ["O", 0.9305, 0.6988, 0.527], ["O", 0.5725, 0.7324, 0.6838], ["O", 0.7221, 0.9885, 0.094], ["O", 0.5191, 0.5376, 0.3038], ["O", 0.076, 0.3552, 0.9034], ["O", 0.7539, 0.0633, 0.5937], ["Al", 0.6786, 0.9728, 0.4535], ["Al", 0.76, 0.3142, 0.0819], ["Al", 0.0905, 0.6903, 0.4555], ["Nb", 0.8765, 0.9698, 0.9916], ["O", 0.8112, 0.8919, 0.4755], ["O", 0.2224, 0.0152, 0.5882], ["O", 0.6835, 0.4478, 0.1194], ["O", 0.8457, 0.2235, 0.7808], ["O", 0.9331, 0.0948, 0.4143], ["O", 0.6527, 0.1211, 0.3917], ["Al", 0.5692, 0.4205, 0.2207], ["Al", 0.2293, 0.358, 0.9125], ["O", 0.1707, 0.8559, 0.7784], ["O", 0.6769, 0.9302, 0.2944], ["Al", 0.8111, 0.7396, 0.4244], ["O", 0.2899, 0.4924, 0.9598], ["Nb", 0.6192, 0.0763, 0.9677], ["Nb", 0.138, 0.5757, 0.2321], ["O", 0.2241, 0.6627, 0.3634], ["O", 0.3329, 0.6469, 0.7905], ["O", 0.0291, 0.5678, 0.364], ["O", 0.538, 0.6812, 0.919]]}, "structure_after_r2scan": {"lattice_angstrom": [[11.267, 0.115, 0.145], [0.115, 11.4, -0.267], [0.145, -0.267, 11.437]], "sites_fractional": [["O", 0.5439, 0.1125, 0.1425], ["Al", 0.6353, 0.5721, 0.0628], ["O", 0.6031, 0.1181, 0.7879], ["O", 0.8943, 0.3293, 0.0098], ["Al", 0.7407, 0.8083, 0.1939], ["O", 0.334, 0.0438, 0.741], ["Al", 0.3689, 0.4462, 0.0917], ["O", 0.45, 0.6555, 0.4795], ["O", 0.2982, 0.4773, 0.4724], ["Nb", 0.029, 0.8591, 0.2508], ["O", 0.4663, 0.1512, 0.5997], ["Nb", 0.6372, 0.6547, 0.7958], ["O", 0.7756, 0.5564, 0.4059], ["Nb", 0.1249, 0.0163, 0.7075], ["O", 0.8007, 0.7205, 0.7794], ["O", 0.1904, 0.3041, 0.3158], ["O", 0.9808, 0.9877, 0.6441], ["Nb", 0.8872, 0.6919, 0.9275], ["Al", 0.3078, 0.0011, 0.2545], ["O", 0.2125, 0.256, 0.5732], ["O", 0.3046, 0.5257, 0.2184], ["Al", 0.9069, 0.4732, 0.4143], ["Al", 0.9704, 0.2269, 0.8763], ["O", 0.4422, 0.2749, 0.4157], ["Nb", 0.4314, 0.1641, 0.7799], ["O", 0.3406, 0.2995, 0.8036], ["O", 0.9213, 0.3321, 0.346], ["O", 0.9913, 0.6007, 0.7917], ["Al", 0.421, 0.1957, 0.1], ["Al", 0.8871, 0.0052, 0.5277], ["O", 0.0508, 0.1858, 0.171], ["O", 0.6575, 0.3325, 0.3413], ["O", 0.3015, 0.1295, 0.1753], ["O", 0.2775, 0.3033, 0.0536], ["O", 0.4883, 0.5321, 0.0369], ["Nb", 0.903, 0.5912, 0.661], ["O", 0.654, 0.2861, 0.6391], ["Nb", 0.2764, 0.3197, 0.4522], ["O", 0.0891, 0.7166, 0.1684], ["Al", 0.735, 0.1665, 0.7071], ["O", 0.6744, 0.2219, 0.9873], ["Al", 0.1908, 0.246, 0.1735], ["Nb", 0.5925, 0.2652, 0.4697], ["O", 0.7334, 0.598, 0.9454], ["O", 0.4471, 0.1493, 0.948], ["O", 0.3548, 0.0438, 0.3964], ["O", 0.7485, 0.5281, 0.6892], ["Nb", 0.4752, 0.809, 0.0759], ["Al", 0.3625, 0.5796, 0.3766], ["O", 0.5481, 0.5113, 0.7798], ["O", 0.9487, 0.4642, 0.5629], ["O", 0.6151, 0.717, 0.1432], ["O", 0.5182, 0.9289, 0.9803], ["Al", 0.6071, 0.5747, 0.4334], ["O", 0.1666, 0.9423, 0.2426], ["O", 0.8124, 0.7952, 0.0529], ["O", 0.7586, 0.9869, 0.8803], ["O", 0.8548, 0.756, 0.2807], ["O", 0.651, 0.725, 0.4562], ["O", 0.1, 0.1494, 0.7972], ["O", 0.4118, 0.8944, 0.2032], ["O", 0.5373, 0.9301, 0.5097], ["O", 0.9557, 0.0986, 0.965], ["Al", 0.6279, 0.4365, 0.6663], ["O", 0.0903, 0.4414, 0.1464], ["O", 0.9604, 0.58, 0.0142], ["Al", 0.3929, 0.612, 0.928], ["Nb", 0.3806, 0.0144, 0.5494], ["Al", 0.5214, 0.777, 0.5428], ["O", 0.3718, 0.8405, 0.6055], ["O", 0.1507, 0.6824, 0.598], ["O", 0.3425, 0.7298, 0.0338], ["O", 0.9722, 0.8385, 0.9155], ["O", 0.9327, 0.9679, 0.1722], ["O", 0.0426, 0.8322, 0.4077], ["Al", 0.0039, 0.4338, 0.0182], ["Nb", 0.9297, 0.1828, 0.2796], ["Al", 0.6656, 0.0725, 0.224], ["Nb", 0.2603, 0.7525, 0.6928], ["O", 0.5818, 0.4501, 0.5243], ["O", 0.4624, 0.3373, 0.1587], ["O", 0.7826, 0.1941, 0.197], ["O", 0.9239, 0.6969, 0.5353], ["O", 0.5786, 0.7413, 0.6801], ["O", 0.7265, 0.0067, 0.086], ["O", 0.5174, 0.5301, 0.3102], ["O", 0.0838, 0.3523, 0.9049], ["O", 0.7534, 0.0799, 0.5755], ["Al", 0.6735, 0.9744, 0.4441], ["Al", 0.762, 0.3025, 0.08], ["Al", 0.0822, 0.6925, 0.4617], ["Nb", 0.8792, 0.9641, 0.9933], ["O", 0.8025, 0.8887, 0.4744], ["O", 0.2088, 0.0051, 0.5637], ["O", 0.6879, 0.4389, 0.1315], ["O", 0.8549, 0.2212, 0.7784], ["O", 0.9399, 0.0807, 0.4017], ["O", 0.6408, 0.1173, 0.3834], ["Al", 0.5756, 0.4046, 0.2375], ["Al", 0.2383, 0.3592, 0.9099], ["O", 0.1745, 0.8711, 0.7769], ["O", 0.6763, 0.9279, 0.2831], ["Al", 0.8068, 0.7315, 0.4287], ["O", 0.2916, 0.4957, 0.9613], ["Nb", 0.6221, 0.0686, 0.9639], ["Nb", 0.139, 0.5774, 0.2328], ["O", 0.219, 0.663, 0.3673], ["O", 0.3272, 0.6542, 0.7923], ["O", 0.0265, 0.5654, 0.3644], ["O", 0.5283, 0.7058, 0.9155]]}, "run_times": ["r²SCAN and HSE06 on the channel's crystal in our DFT code (8 atoms): 8 s on 16 vCPUs (Intel Xeon).", "melt and quench of the insulator on the channel with PET-MAD, 10 runs (284 atoms): 1,084 to 2,249 s each on 16 vCPUs (AMD EPYC).", "r²SCAN relaxation of the stack in our DFT code, 10 runs (380 atoms): 243 to 581 s each on 16 vCPUs (Intel Xeon).", "melt, quench and vibrations of the glass with PET-MAD, on its energy's gradient, 6 runs (110 atoms): 4,054 to 4,277 s each on 4 vCPUs (AMD EPYC).", "r²SCAN relaxation of the glass in our DFT code, 6 runs (110 atoms): 140 to 361 s each on 16 vCPUs (AMD EPYC, Intel Xeon).", "levels of the glass in our DFT code, once with HSE06 and twice with dielectric-dependent PBE0, 6 runs (110 atoms): 184 to 586 s each on 16 vCPUs (AMD EPYC, Intel Xeon)."]}